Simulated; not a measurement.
{"formula": "Mg4IrBi", "space_group": "C2/c", "property": "band gap", "method": {"name": "HSE06, without phonons or spin–orbit coupling, but for the values that name the coupling", "program": "dft", "known_error": "In our tests HSE06 closed several narrow gaps, of up to 0.3 eV, and an optical one of 0.75 eV. A zero can also be false where the real crystal has a lower symmetry."}, "values": {"band_gap_eV": 0.0, "band_gap_with_spin_orbit_eV": 0.0}, "structure": {"cell": {"a": 7.803, "b": 13.196, "c": 5.794, "beta": 99.6}, "sites": [["Mg", "8f", 0.1068, 0.1545, 0.0201], ["Mg", "8f", 0.2309, 0.444, 0.4413], ["Ir", "4e", 0, 0.0008, 0.25], ["Bi", "4e", 0, 0.6504, 0.25]], "relaxed_in": "r²SCAN", "starting_structure": "a calculated one from the Alexandria database"}, "ground_state": {"method": "r²SCAN", "program": "dft", "energy_above_hull_meV_per_atom": 71, "band_gap_eV": 0.0, "band_gap_with_spin_orbit_eV": 0.0, "magnetic_order": "none"}, "notes_on_the_results": {"notes": ["When HSE06 is made self-consistent with spin–orbit coupling, there is still no gap."]}, "run_times": {"this_property": ["HSE06 single point with band energies (12 atoms, 48 k-points, bands at 9 k-points): 42 s on 16 vCPUs (AMD EPYC).", "r²SCAN+SOC single point with band energies (12 atoms, 120 k-points, with a search for the band edges over many further k-points): 22 s on 16 vCPUs (AMD EPYC).", "HSE06+SOC single point with band energies (12 atoms, 48 k-points, bands at 3 k-points): 2.8 min on 32 vCPUs (AMD EPYC).", "Together these used 1.8 vCPU-hours."]}}